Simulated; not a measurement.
{"formula": "Re3Te8Cl3", "space_group": "P2_12_12", "property": "Bader charges", "method": {"name": "r²SCAN+rVV10, with Bader's analysis of the density", "program": "our DFT code", "known_error": "In our tests on over 100 crystals, our DFT code's and VASP's mean charges of an element differed by 0.01 e in the median, and by about 0.3 e at most, in perchlorates, where our DFT code's match a calculation with all the electrons."}, "notes": ["Sites are numbered by element in the order of the structure's list, and are given only where an element's atoms differ by 0.05 e or more.", "A Bader charge is not an oxidation state: in a salt it's usually smaller, and in an alloy it also counts how the atoms share the space.", "Our own script averages the atoms' charges, and gives any maximum of the density on a bond between two like atoms of a non-metal or metalloid to those atoms.", "The values leave out spin–orbit coupling.", "The remaining notes are on the crystal's structure and ground state.", "Without spin–orbit coupling, a narrow gap in r²SCAN+rVV10 of a compound of Sb, Te, Hg or Tl can be too wide as well as too narrow."], "values": {"mean_charges_e": {"Re": 0.27, "Te": 0.11, "Cl": -0.57}, "charges_of_unlike_sites_e": {"Te1": -0.13, "Te2": -0.1, "Te3": 1.06, "Te4": 0.12, "Te5": 0.11, "Te6": -0.12, "Te7": 0.02, "Te8": -0.07, "Cl1": -0.51, "Cl2": -0.65, "Cl3": -0.55}, "mean_basin_volumes_Å3": {"Re": 16.0, "Te": 33.0, "Cl": 32.5}}, "structure": {"cell": {"a": 8.543, "b": 18.236, "c": 10.721}, "sites": [["Re", "4c", 0.0482, 0.1015, 0.3081], ["Re", "4c", 0.153, 0.9839, 0.1832], ["Re", "4c", 0.1536, 0.9837, 0.4327], ["Te", "4c", 0.0484, 0.1047, 0.0573], ["Te", "4c", 0.0494, 0.1034, 0.5597], ["Te", "4c", 0.1236, 0.2462, 0.3204], ["Te", "4c", 0.125, 0.4444, 0.9848], ["Te", "4c", 0.126, 0.4449, 0.3967], ["Te", "4c", 0.1471, 0.571, 0.6927], ["Te", "4c", 0.2303, 0.0069, 0.8093], ["Te", "4c", 0.2462, 0.3625, 0.6925], ["Cl", "4c", 0.06, 0.7025, 0.174], ["Cl", "4c", 0.104, 0.7187, 0.4966], ["Cl", "4c", 0.1715, 0.7545, 0.8415]], "relaxed_in": "r²SCAN+rVV10", "starting_structure": "a calculated one from the Materials Project"}, "ground_state": {"method": "r²SCAN+rVV10", "program": "our DFT code", "energy_above_hull_meV_per_atom": 0, "magnetic_order": "none"}, "run_times": {"this_property": ["Our DFT code, r²SCAN+rVV10 single point with Bader charges (56 atoms, 24 k-points): 4.7 min on 16 vCPUs (Intel Xeon)."]}}